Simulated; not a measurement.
{"formula": "Cs", "space_group": "Im-3m", "property": "the elastic constants, and the bulk, shear and Young's moduli", "method": {"name": "small strains, starting from the crystal as relaxed in LDA", "program": "our DFT code", "run_in": "LDA", "as_run": ["Our DFT code strained the relaxed crystal, in LDA."], "by_quantity": ["elastic constant C₁₁, elastic constant C₁₂, elastic constant C₁₃, elastic constant C₃₃, elastic constant C₄₄, elastic constant C₆₆: LDA; from a calculation that gave no moduli"], "in_general": "The cell is strained slightly along each independent direction, its atoms are relaxed, and the elastic constants are read from the stresses, in the ground state's own method and magnetic order. The moduli are Hill's means for a dense polycrystal at 0 K. They say how a perfect crystal gives at first, and nothing of when it yields or breaks. Our DFT code, VASP or ABINIT gives the forces and stresses, and our own scripts fit the constants to them. Outside our DFT code they also relax the atoms, and they correct VASP's stress for its cutoff."}, "notes": ["Our DFT code strained the relaxed crystal, in LDA."], "caution": "Some of these results are doubtful; see the notes after them.", "values": {"bulk_modulus_in_GPa": null, "shear_modulus_in_GPa": null, "Young's_modulus_in_GPa": null}, "structure": {"cell": {"a": 5.763}, "sites": [["Cs", "2a", 0, 0, 0]], "relaxed_in": "LDA", "starting_structure": "a measured one from the Crystallography Open Database"}, "notes_on_the_results": {"notes": ["Elastic constants in GPa (atoms relaxed under strains of about 2%): C₁₁ = 2.8, C₁₂ = 2.3, C₄₄ = 1.9.", "Hill's mean would give a bulk modulus of 2.5 GPa and a shear modulus of 0.9 GPa. Those may be far off, and don't count as results, since a strain in the proportions ε₁ = ε₂ = −0.5, ε₃ = 1 costs too little to tell whether the crystal is mechanically stable."]}, "run_times": {"this_calculation": ["Our DFT code, LDA relaxation in a fixed cell for the elastic constants, 2 runs (1 atom, 17×17×17 k-mesh, 1 step): 9 to 10 s each on 4 vCPUs (AMD EPYC)."]}}